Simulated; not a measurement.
{"formula": "C4H6MnO6", "space_group": "P2_12_12_1", "property": "surface energy and band edges", "of": {"face": "(0 1 1)", "termination": "H, with O (out of HO) at 0.28 Å, O (out of CO) at 0.96 Å, C (out of C2H3) at 1.66 Å, CH3 (out of C2H3) at 1.99 Å, O at 2.25 Å, O at 2.35 Å, C at 2.52 Å, C (out of CO) at 2.77 Å, CHO at 3.04 Å, MnC at 3.15 Å, H (out of HO) at 3.41 Å, HO at 3.51 Å and O at 3.86 Å beneath it as cut"}, "method": {"name": "r²SCAN+U+rVV10 (U = 1.7 eV on Mn) on a slab", "program": "dft"}, "notes": ["The cut isn't flat, but goes round some atoms.", "The cut breaks 6.0 Mn–O (2.14 to 2.26 Å) bonds per nm², besides 2.0 H···O (1.75 Å) hydrogen bonds, for the two new faces together.", "With a U, the d or f electrons at a face may have several states, and no other was sought.", "The slab is bare and stoichiometric. A learned potential (PET-OMat) chose its cut and starting positions, from which r²SCAN+U+rVV10 relaxed it, with its middle held.", "The remaining notes are on the crystal's structure and ground state.", "In our tests on oxides of divalent Mn or Ni, the gap in r²SCAN with a U was mostly too narrow, by up to 1.8 eV.", "r²SCAN+U+rVV10 can choose the wrong magnetic order, or give one to a crystal that really has none."], "caution": "Some of these results are doubtful; see the notes after them.", "structure": {"cell": {"a": 7.971, "b": 9.051, "c": 8.785}, "sites": [["Mn", "4a", 0.1054, 0.0696, 0.3877], ["H", "4a", 0.0024, 0.3381, 0.5318], ["H", "4a", 0.0352, 0.3567, 0.3566], ["H", "4a", 0.1039, 0.2144, 0.7698], ["H", "4a", 0.1357, 0.2475, 0.9652], ["H", "4a", 0.1527, 0.4965, 0.7323], ["H", "4a", 0.23, 0.5847, 0.9561], ["C", "4a", 0.0931, 0.4451, 0.8316], ["C", "4a", 0.0944, 0.9406, 0.6998], ["C", "4a", 0.1497, 0.7187, 0.3206], ["C", "4a", 0.1635, 0.2894, 0.851], ["O", "4a", 0.0829, 0.3135, 0.4498], ["O", "4a", 0.0776, 0.8427, 0.3258], ["O", "4a", 0.075, 0.6013, 0.2853], ["O", "4a", 0.1214, 0.5333, 0.9625], ["O", "4a", 0.1393, 0.8811, 0.8244], ["O", "4a", 0.1951, 0.9963, 0.6071]], "relaxed_in": "r²SCAN+U+rVV10 (U = 1.7 eV on Mn)", "starting_structure": "a measured one from the Crystallography Open Database", "slab": {"atoms": 204, "thickness_A": 18.9, "surface_cell": {"a": 7.97, "b": 12.61, "gamma": 90.0}}}, "values": {"surface_energy_J_per_m2": null, "ionisation_energy_eV": null, "electron_affinity_eV": null}, "ground_state": {"method": "r²SCAN+U+rVV10", "program": "dft", "energy_above_hull_meV_per_atom": 117, "magnetic_order": "antiferromagnetic"}, "notes_on_the_results": {"notes": ["More than 3.5 Å below the face, neighbouring atoms move 0.6 Å against each other as the slab relaxes, so it may no longer be a piece of this crystal. So its figures are unreliable, and none is given as a value."], "on_the_method": {"known_error": "None applies, since it gives no value."}}, "run_times": {"this_property": ["The learned potential PET-OMat, first guess at the structure, which DFT may not use (68 atoms): 32 s on 4 vCPUs (AMD EPYC).", "The learned potential PET-OMat, screening and relaxations of candidate slabs, 6 runs: from 9 s (at most 96 atoms) to 16 min (at most 200 atoms, 6 faces) on 16 vCPUs, summing to 31 min.", "r²SCAN+U+rVV10 relaxation in a fixed cell, 8 runs (6 k-points, spin-polarised, cell with vacuum): from 2.5 min (136 atoms, 11 steps) to 14 min (204 atoms, 14 steps) on 16 vCPUs (Intel Xeon), summing to 55 min.", "r²SCAN+U+rVV10 single point, 13 runs (spin-polarised): from 32 s (68 atoms, 24 k-points) to 5.2 min (204 atoms, 9 k-points, cell with vacuum) on 16 vCPUs (Intel Xeon), summing to 29 min.", "r²SCAN+U+rVV10 single point with band energies, 6 runs (spin-polarised): from 42 s (68 atoms, 8 k-points, bands at 1 k-point) to 7.9 min (204 atoms, 9 k-points, bands at 16 k-points, cell with vacuum) on 16 vCPUs, summing to 25 min.", "HSE06 single point with band energies (68 atoms, 8 k-points, bands at 3 k-points, spin-polarised): 3.2 min on 16 vCPUs (Intel Xeon).", "HSE06 single point, 2 runs (136 atoms, 4 k-points, spin-polarised, cell with vacuum): 7.1 to 7.6 min each on 16 vCPUs (Intel Xeon).", "Together these used 42 vCPU-hours.", "These runs were for 4 cuts of its faces together."]}}